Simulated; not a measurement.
{"formula": "CrFeRh", "space_group": "P-6m2", "property": "magnetic ground state among collinear orders", "method": {"name": "r²SCAN", "program": "dft", "known_error": "On metals of V to Ni other than oxides and halides in our tests, it told rightly whether a magnet has a net moment or is an antiferromagnet in 82 of 96, made strong magnets' net moments 14% too large on average, and gave moments to 13 of 22 that have no magnetic order. Its competing phases and elements may have used any of our builds. Put on one zero, their energies agreed within 0.13 meV per atom in nine of ten, but about one magnetic run in fifty ended in another state."}, "notes": ["The moments are spins alone, and a site's is that within a sphere whose radius is about 0.4 of its atom's shortest bond.", "r²SCAN puts the magnetic metals Cr, Fe and Co too low in energy beside many of their compounds, so one that has been made can seem unstable, most of all where that element is among its competing phases.", "Plain r²SCAN's moments in the antiferromagnetic metals that we tested were about right where the measured ones are large, but 1 to 2 μB too high where those are about 2 μB or less. Plain r²SCAN also gives moments, small or large, to many metals that have no magnetic order.", "r²SCAN's large moments on Cr made several metals' volumes over 5% too large in our tests."], "caution": "Some of these results are doubtful; see the notes after them.", "values": {"magnetic_order": "antiferromagnetic", "kind_of_order_is_decided_in_this_method": true, "net_moment_μB_per_formula_unit": 0.0, "site_moments_μB": {"Cr": [2.68, -2.68], "Fe": [2.88, -2.88]}, "list_of_orders": [{"order": "the ground state's order (spins opposed in all of the Cr–Fe pairs at 2.38 Å and all of the Cr–Cr pairs at 2.68 Å)", "energy_meV_per_magnetic_atom": -127}, {"order": "Cr opposed to Fe (spins opposed in all of the Cr–Fe pairs at 2.38 Å and none of the Cr–Cr pairs at 2.68 Å)", "energy_meV_per_magnetic_atom": 0}, {"order": "spins opposed in 2/3 of the Cr–Fe pairs at 2.38 Å and all of the Cr–Cr pairs at 2.68 Å", "energy_meV_per_magnetic_atom": 155}]}, "structure": {"cell": {"a": 4.148, "c": 2.625}, "sites": [["Cr", "1a", 0, 0, 0], ["Fe", "1c", "1/3", "2/3", 0], ["Rh", "1f", "2/3", "1/3", 0.5]], "relaxed_in": "r²SCAN", "starting_structure": "a calculated one from the Alexandria database"}, "ground_state": {"method": "r²SCAN", "program": "dft", "energy_above_hull_meV_per_atom": 139}, "notes_on_the_results": {"notes": ["By their coarse meshes of k-points, the list's energies can be several meV off.", "Spins are opposed in all of the Cr–Fe pairs at 2.39 Å and in all of the Cr–Cr pairs at 2.62 Å.", "This is the lowest state found from 11 collinear starts. The list's distances and energies, per Cr or Fe atom, are from rougher runs with fewer k-points, on the structure relaxed from parallel spins. With the two compared states relaxed and with the full k-points, this state lies 137 meV per Cr or Fe atom below the state that parallel spins led to. Some spins of a parallel start turned over by themselves, so there is no relaxed parallel state to compare with. The list leaves out further states, from +206 up."]}}